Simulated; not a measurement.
{"formula": "La3Ga2Al4", "space_group": "C2/m", "property": "plasma frequency and Fermi velocity", "method": {"name": "r²SCAN", "program": "The DFT code and BoltzTraP2 26.3.1", "known_error": "In our tests on 28 metals, its plasma frequencies missed the measured ones by 13% in the median and were mostly too high, most of all in the magnets Fe and FeSn, at 1.7 and 2.6 times the measured."}, "notes": ["BoltzTraP2 interpolated the bands from 1990 irreducible k-points. The sums over the Fermi surface are at 300 K, without spin–orbit coupling. The plasma frequency is Drude's, unscreened. All electrons are taken to have one mean free path λ, which isn't calculated. Correlations that make electrons heavier are left out."], "structure": {"cell": {"a": 11.783, "b": 4.39, "c": 8.843, "beta": 99.65}, "sites": [["La", "2a", 0, 0, 0], ["La", "4i", 0.3325, 0, 0.3349], ["Ga", "4i", 0.3887, 0, 0.7213], ["Al", "4i", 0.0538, 0, 0.385], ["Al", "4i", 0.2761, 0, 0.9398]], "relaxed_in": "r²SCAN", "starting_structure": "a calculated one from the Alexandria database"}, "values": {"plasma_frequency_eV": 3.41, "rms_fermi_velocity_1e5_m_per_s": 4.72, "resistivity_times_mean_free_path_1e-16_ohm_m2": 20.8, "lowest_plasma_frequency_eV": 2.87, "highest_plasma_frequency_eV": 3.66, "resistivity_times_mean_free_path_along_best_axis_1e-16_ohm_m2": 18.3, "resistivity_times_mean_free_path_along_worst_axis_1e-16_ohm_m2": 27.5}, "ground_state": {"method": "r²SCAN", "program": "dft", "energy_above_hull_meV_per_atom": 12, "magnetic_order": "none"}, "notes_on_the_results": {"notes": ["The plasma frequency is 3.66 eV at 13° from [10−1], 3.63 along b and 2.87 at 4° from [101], with a root mean square of 3.41. On their own k-mesh, these sums have 0.50 states per eV and atom at the Fermi level.", "The resistivity times λ is 18.3 × 10⁻¹⁶ Ω m² along b, 18.8 at 9° from [10−1] and 27.5 at 7° from [101], with a harmonic mean of 20.8."]}, "run_times": {"this_property": ["r²SCAN single point with band energies, 7 runs (9 atoms, 200 k-points): from 10 s (bands at 112 k-points) to 42 s (bands at 1,990 k-points) on 16 vCPUs (AMD EPYC), summing to 2.5 min.", "BoltzTraP2, band interpolation and Boltzmann transport, 4 runs (9 atoms, 5 bands): from 3 s (112 irreducible k-points) to 14 s (1,990 irreducible k-points) on 4 vCPUs (AMD EPYC), summing to 25 s.", "Together these used 41 vCPU-minutes."]}}